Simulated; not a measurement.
{"film": "amorphous In–Ga–Zn oxide (In:Ga:Zn = 2:2:1)", "defect": "one added H", "method": "Plane-wave PAW DFT in VASP 6.6.1, with the potentials In_d, Ga_d_GW, Zn, O and H, at 450 eV, in a periodic amorphous cell of about 72 metal atoms, made self-consistent at the one k-point (¼, ¼, ¼). Each run begins with a rough one in PBEsol, which in a charged cell gives a BRMIX warning, as it starts from neutral atoms. Every run is a single point at a structure that r²SCAN relaxed in our DFT code, in a cell that a learned potential had quenched. A defect's structure is a minimum from a search about one site. It needn't be the lowest there, nor its charge the stable one. The cell has one defect for about 100 O, and a uniform background cancels any charge. Its O are matched to the perfect film's by the least movement, which also names any vacant site, and a distance from the defect is from the nearest of that site and its H. r²SCAN and LAK are meta-GGAs, and HSE06 is a screened hybrid. A shift is a core electron's binding energy, as XPS sees it, less its element's mean in the perfect cell. An initial-state shift has no hole, and is that of the depth of r²SCAN's 1s level, for the metals too. A shift with the hole comes from the cost in total energy of taking an electron from one atom's O 1s, In 3d, Ga 2p or Zn 2p shell and out of the cell, while the valence electrons relax, without spin, and the atoms and the other core electrons are held. That cost less the 1s level's depth is set against its mean over eight O, or two atoms of that metal, drawn at random from the perfect cell, and the difference is added to the initial-state shift. A defect's cell is aligned with the perfect one on the levels of the half of the atoms that lie furthest from the defect. The atoms described are any hydroxyl's O, the nearest metal to any H on metal and, where electrons are trapped, the nearby metal or pair of metals whose spheres gain most s electrons in r²SCAN. Beside an H, those must also match the metals that hold the electrons in our DFT code. If that leaves no O or no metal, the most changed one is added, which is that within 4 Å whose 1s level the defect moves most, up or down. In, Ga and Zn count as bonded to O within 2.65, 2.35 and 2.5 Å, and to H within 2.45, 2.2 and 2.25, and H to O within 1.3.", "film's_making": "The film is modelled by 8 cubic, periodic and stoichiometric cells of 168 atoms, with no surface and no hydrogen of their own. A learned potential cooled each from a melt, at 10 K/ps from 1,900 to 700 K, at no pressure. r²SCAN relaxed the cells to zero pressure, though a cube keeps a shear stress of about 1 GPa, and aged them: it put a vacancy (neutral, and +2) or a proton at each O, or a hydride beside each metal atom, relaxed, undid that and relaxed again, and kept any form that was over 0.04 eV lower with no O–O or metal–metal bond. A wider search can still find lower ones. A sputtered or ALD film isn't made so, and its structure may differ.", "known_errors": "An initial-state shift can have the wrong sign beside a defect: in our first 450 or so defects, r²SCAN's hole added 0.4 to 1.0 eV at a hydroxyl, and took 0.3 to 1.0 eV from a metal with trapped electrons, 0.2 ± 0.1 from a hydride's metal and 0.1 ± 0.2 from an O beside a vacancy. Beside a charged defect that was alone, with no free carriers, the shifts would be roughly 0.2 eV higher for each positive charge and lower for each negative one, which can be 100% of them, and that isn't added. The few drawn atoms leave the zero of the shifts with a hole unsure by about 0.04 eV, or 8% of a shift of 0.5 eV. In five defects' cells, a cutoff of 600 eV or four k-points moved r²SCAN's shifts by at most 0.01 eV, or 2% of their mean size. Between gases, such shifts were within about 5% of those of PySCF with all electrons, though each metal had only two or three gases. No larger cell was tried, and no second code has repeated a film.", "lab_check": "Against hydroxyls' measured O 1s shifts in eight crystalline hydroxides and oxyhydroxides, r²SCAN's were 14% (0.16 eV) off on average, mostly too small, which passes our bar of 25%. LAK's and HSE06's were 12% off. In amorphous InGaZnO₄, ZnGa₂O₄ and ZnAl₂O₄, seven separations of O 1s from a metal's line, less the same in that metal's own oxide, were 92% (0.23 eV) off in r²SCAN, which misses that bar, though the sources themselves scatter by 0.1 to 0.3 eV. The shifts of metal–metal bonds in GaSe and InSe had the right sign and were 33% too small, but are too few for a test. No shift at a vacancy or a hydride was checked.", "series": "XPS shifts: added H atoms in amorphous In–Ga–Zn oxide (In:Ga:Zn = 2:2:1)", "cell": {"name": "cell 4, site 126", "atoms_with_no_defect": "In28 Ga28 Zn14 O98", "side_Å": 13.07, "film's_density_g/cm³": 5.88}, "charge": "−1", "hydrogen_is": "H on metal", "atoms_within_4_Å_of_the_defect_or_described_below,_by_their_numbers_in_this_cell,_xyz_in_Å": "H 168: 0.00 0.00 0.00; In 11: -1.47 -0.67 -0.66; O 149: -0.57 -2.35 1.31; O 126: -1.22 0.98 2.55; O 91: -1.88 0.59 -2.30; In 5: -0.14 3.09 -0.44; O 115: -0.86 -2.10 -2.17; In 0: -0.28 -1.05 2.98; O 120: -2.02 2.49 0.14; O 72: 0.86 0.22 -3.14; O 71: 0.95 2.92 1.33; Ga 50: 1.12 -3.06 0.95; O 85: 1.40 0.21 3.09; O 122: -3.30 -1.01 0.29; O 117: 1.48 2.65 -1.71; Ga 43: 2.29 1.14 -2.40; O 70: 2.07 -2.84 -0.56; In 1: 0.44 2.10 3.11; Ga 55: -2.58 2.11 1.94; Ga 30: 0.20 -1.45 -3.58; O 93: 1.99 -2.41 2.43", "about_this_form": ["This form came from a search for H on metal, which usually isn't the lowest at this charge: in r²SCAN a hydroxyl beside a metal–metal bond is often lower.", "The film doesn't go back once this defect is undone, so its changes include a lasting rearrangement."], "atoms": [{"line": "O 1s of atom 91", "is": "the most changed O within 4 Å", "neighbours_(and_how_many_O_each_metal_has)": "In at 2.09 Å (5 O), In at 2.10 Å (6 O), In at 2.10 Å (3 O)", "from_the_defect_Å": 3.03, "in_the_perfect_film": "In at 2.04 Å (5 O), In at 2.11 Å (5 O), In at 2.11 Å (5 O)", "moved_from_there_Å": 0.4, "initial-state_shift_in_r²SCAN_eV": -0.82, "of_which_the_change_from_the_perfect_film_eV": -0.29, "shift_with_the_hole_eV": {"r²SCAN": -1.0, "LAK": -1.0, "HSE06": -1.01}}, {"line": "In 3d of atom 11", "is": "the nearest metal to an H on metal", "neighbours": "O at 2.09, 2.10 and 2.17 Å; H at 1.75 Å; nearest metal In at 3.42 Å", "from_the_defect_Å": 1.75, "in_the_perfect_film": "O at 2.04, 2.06, 2.12, 2.26 and 2.28 Å; nearest metal Ga at 3.14 Å", "moved_from_there_Å": 1.64, "initial-state_shift_in_r²SCAN_eV": 0.08, "of_which_the_change_from_the_perfect_film_eV": -0.19, "shift_with_the_hole_eV": {"r²SCAN": -0.05, "LAK": -0.08, "HSE06": -0.06}}], "other_atoms_within_4_Å": {"columns": "the atom (and its neighbours), its distance from the defect in Å, its initial-state shift in r²SCAN, and the change in that from the perfect film, in eV", "rows": ["O 149 (In2Ga) 2.75 0.54 0.26", "O 126 (In2Ga) 2.99 -0.39 0.02", "In 5 (5 O) 3.12 -0.01 0.04", "O 115 (InGa2) 3.14 0.33 -0.21", "In 0 (5 O) 3.17 0.68 0.27", "O 120 (In2Ga) 3.21 -0.11 0.08", "O 72 (InGa2) 3.26 0.15 -0.01", "O 71 (In2Zn) 3.34 -0.66 0.00", "Ga 50 (4 O) 3.39 0.52 0.21", "O 85 (In2Ga) 3.40 0.29 0.03", "O 122 (In2Ga) 3.47 -0.30 -0.13", "O 117 (In2Ga) 3.49 -0.10 -0.10", "Ga 43 (4 O) 3.51 0.00 -0.03", "O 70 (In2Ga) 3.56 0.65 0.06", "In 1 (4 O) 3.78 -0.12 -0.01", "Ga 55 (5 O) 3.86 -0.02 0.04", "Ga 30 (4 O) 3.87 0.03 0.02", "O 93 (InGa2) 3.96 0.49 0.23"]}, "initial-state_shifts_in_r²SCAN_of_the_cell's_98_O": {"mean_change_from_the_perfect_film_of_the_12_within_4_Å_eV": 0.0, "greatest_eV": {"here": 0.78, "at_the_same_sites_in_the_perfect_film": 0.83}, "number_over_+0.8_eV": {"here": 0, "at_the_same_sites_in_the_perfect_film": 1}}, "rough_addition_to_the_shifts_beside_the_defect_if_it_were_alone,_with_no_background_or_free_carriers,_as_a_point_charge_in_the_film's_calculated_static_permittivity_eV": -0.2, "mean_seconds_for_one_hole_on_16_vCPUs,_with_the_last_two_starting_from_r²SCAN's_orbitals": {"the start in PBEsol": 220, "r²SCAN": 398, "LAK": 456, "HSE06": 2378}, "run_times": ["r²SCAN ground state, with core levels and field gradients, in VASP, 2 runs (168 to 169 atoms): 670 to 1,247 s each on 16 vCPUs (AMD EPYC).", "single points with a core hole in r²SCAN, then LAK, then HSE06, in VASP, 2 runs (169 atoms): 3,042 to 3,864 s each on 16 vCPUs (AMD EPYC, Intel Xeon).", "LAK ground state, with core levels and field gradients, in VASP (169 atoms): 673 s on 16 vCPUs (Intel Xeon).", "HSE06 ground state, with core levels and field gradients, in VASP (169 atoms): 3,237 s on 16 vCPUs (AMD EPYC)."]}